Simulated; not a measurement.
{"formula": "ErVO3", "space_group": "Pnma", "property": "band gap and magnetic moments under pressure", "method": {"name": "r²SCAN+U (U = 1 eV on V), from cells of slightly less and more volume with the shape and atoms relaxed, at 0 K", "program": "our DFT code", "known_error": "In our tests of r²SCAN on nine mostly stiff crystals without moments, the gap's dE/d ln V was on average 1.0 eV from the measured one and its dE/dP 7 meV per GPa, though a soft crystal's error per GPa can be many times that, and those tests say nothing of a magnet's slopes; none of those tests used our PAW files with 4f in the core."}, "notes": ["With 4f held in the core, the band edges are those of the other electrons, and the real crystal may have a 4f level between them.", "The remaining notes are on the crystal's structure and ground state.", "Er is calculated as trivalent, with its 4f electrons held in the core, so their moment and levels are left out. Its PAW file is pslibrary's, regenerated with an added f projector that was set by agreement with VASP.", "In our tests on oxides, the gap in r²SCAN with a U missed measured ones by 0.5 eV on average, and was about as often too wide as too narrow.", "r²SCAN+U can choose the wrong magnetic order, or give one to a crystal that really has none."], "caution": "The crystal's structure or ground state is in some doubt; see the notes after the results.", "structure": {"cell": {"a": 5.658, "b": 7.486, "c": 5.219}, "sites": [["Er", "4c", 0.0738, 0.25, 0.4789], ["V", "4a", 0, 0, 0], ["O", "4c", 0.4525, 0.25, 0.6207], ["O", "8d", 0.1874, 0.5595, 0.6925]], "relaxed_in": "r²SCAN+U (U = 1 eV on V)", "starting_structure": "a calculated one from the Materials Project"}, "values": {"gap_slope_with_pressure_meV_per_GPa": -10.8, "gap_slope_with_log_volume_eV": 2.21, "least_direct_gap_slope_with_log_volume_eV": 2.05, "log_moment_slope_with_log_volume": 0.13, "hydrostatic_bulk_modulus_GPa": 203}, "ground_state": {"method": "r²SCAN+U", "program": "our DFT code", "energy_above_hull_meV_per_atom": 0, "band_gap_eV": 0.99, "magnetic_order_without_4f_moments": "ferromagnetic", "kind_of_order_is_decided_in_this_method": false}, "notes_on_the_results": {"notes": ["With 2% less and more volume (steps of 0.02 in ln V), and the shape and atoms relaxed, in the same magnetic order, the pressure changes by +4.24 and −3.89 GPa, which is a bulk modulus of 203 GPa. Each 1% of volume changes a by 0.24%, b by 0.38% and c by 0.38%.", "The r²SCAN+U gap changes by −45 meV when squeezed and by +44 meV when stretched, so dE/d ln V is 2.21 eV and dE/dP is −10.8 meV per GPa.", "The least direct gap changes by −42 meV when squeezed and by +40 meV when stretched, so its dE/d ln V is 2.05 eV and its dE/dP is −10.1 meV per GPa.", "The integral of the spin density's size, which is 0.42 μB per atom, changes by −0.24% when squeezed and by +0.26% when stretched, so d ln m/d ln V is 0.13. The net moment doesn't change.", "The remaining notes are on the crystal's structure and ground state.", "The magnetic order is undecided, since the lowest states are too close to rank with confidence.", "The gap depends on the order: in r²SCAN+U, though on other k-points, another state, with opposed spins and no net moment, has a gap that is about 0.3 eV wider."]}, "run_times": {"this_property": ["Our DFT code, r²SCAN+U relaxation in a fixed cell, 6 runs (20 atoms, 180 k-points, spin-polarised): from 39 s (1 step) to 3.1 min (5 steps) on 16 vCPUs (Intel Xeon), summing to 11 min.", "Our DFT code, r²SCAN+U single point with band energies, 3 runs (20 atoms, 180 k-points, spin-polarised): from 35 s to 55 s (both of those: bands at 58 k-points) on 16 vCPUs (Intel Xeon), summing to 2.1 min.", "Together these used 3.6 vCPU-hours."]}}